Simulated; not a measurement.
{"formula": "AgPt2F11", "space_group": "I4/mcm", "property": "Bader charges", "method": {"name": "r²SCAN, with Bader's analysis of the density", "program": "our DFT code", "known_error": "In our tests on over 100 crystals, our DFT code's and VASP's mean charges of an element differed by 0.01 e in the median, and by about 0.3 e at most, in perchlorates, where our DFT code's match a calculation with all the electrons."}, "notes": ["Sites are numbered by element in the order of the structure's list, and are given only where an element's atoms differ by 0.05 e or more.", "A Bader charge is not an oxidation state: in a salt it's usually smaller, and in an alloy it also counts how the atoms share the space.", "Our own script averages the atoms' charges, and gives any maximum of the density on a bond between two like atoms of a non-metal or metalloid to those atoms.", "Electrons between the atoms, as in an electride, count as an atom's unless the density has a maximum there.", "The values leave out spin–orbit coupling.", "The remaining notes are on the crystal's structure and ground state.", "Without a U, r²SCAN can turn an insulating oxide or halide with moments into a metal.", "The magnetic orders were compared without spin–orbit coupling, which is strong on Pt, and can change which is lowest.", "r²SCAN can give a metal moments that are too large, or that the real one lacks, and can choose the wrong order."], "values": {"mean_charges_e": {"Ag": 1.11, "Pt": 2.27, "F": -0.51}, "charges_of_unlike_sites_e": {"F1": -0.58, "F2": -0.46, "F3": -0.52}, "mean_basin_volumes_Å3": {"Ag": 17.2, "Pt": 11.5, "F": 13.8}}, "structure": {"cell": {"a": 8.946, "c": 10.196}, "sites": [["Ag", "4a", 0, 0, 0.25], ["Pt", "8h", 0.1603, 0.6603, 0], ["F", "4d", 0, 0.5, 0], ["F", "8h", 0.3069, 0.8069, 0], ["F", "32m", 0.0566, 0.232, 0.3678]], "relaxed_in": "r²SCAN", "starting_structure": "a calculated one from the Alexandria database"}, "ground_state": {"method": "r²SCAN", "program": "our DFT code", "energy_above_hull_meV_per_atom": 59, "magnetic_order": "ferromagnetic"}, "notes_on_the_results": {"notes": ["The basins leave out 6% of the cell, where the density is under 0.001 electrons per bohr³.", "The remaining notes are on the crystal's structure and ground state.", "The crystal's relaxation began in space group Ibam with 28 atoms in the primitive cell, and ended within 0.03 Å of the higher symmetry of space group I4/mcm.", "The ground state's Fermi level lies about 0.2 eV below a gap of about 1.7 eV, with 4 holes between them for every 28 atoms.", "Spin–orbit coupling takes the ground state's largest spin moment from 0.32 to 0.20 μB."]}, "run_times": {"this_property": ["Our DFT code, r²SCAN single point with Bader charges (28 atoms, 6×6×6 k-mesh, spin-polarised): 69 s on 16 vCPUs (AMD EPYC)."]}}